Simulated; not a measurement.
{"formula": "Ca3Pd4Sb4", "space_group": "Immm", "property": "relaxed structure and formation energy", "method": {"name": "r²SCAN", "program": "dft", "known_error": "On compounds other than oxides and halides in our tests, it missed measured formation enthalpies by 0.06 eV per atom and volumes by 1.6% on average. Its competing phases and elements may have used any of our builds. Put on one zero, their energies agreed within 0.13 meV per atom in nine of ten, but about one magnetic run in fifty ended in another state."}, "notes": ["A learned potential took the relaxation's first steps, and DFT finished it. No distortion of lower symmetry was looked for, except any that an order of spins or orbitals brings, so the crystal may be unstable against one.", "The values with spin–orbit coupling rest on a further run, with no atom moved. All the others leave it out.", "The hull is built from a list of measured and predicted phases of these elements, in the same method. Most of those were relaxed by a learned potential and then loosely by DFT, which in a few left the potential's cell as it was.", "In our tests the cohesive energies of 22 transition metals missed by 0.4 eV per atom on average, and a compound carries its elements' errors in proportion.", "The states at the Fermi level are averaged over about 0.1 eV.", "A label such as Ca1 counts that element's sites, in the structure's order.", "The formation energy is relative to fcc Ca, fcc Pd (ferromagnetic in r²SCAN, unlike the real metal; the moments lower that metal by about 10 meV per Pd atom) and rhombohedral Sb.", "Our list of phases has no other structure of this formula, so none was compared."], "values": {"formation_energy_eV_per_atom": -0.905, "energy_above_hull_meV_per_atom": 2, "cohesive_energy_eV_per_atom": 3.89, "band_gap_eV": 0.0, "states_at_fermi_level_per_eV_per_atom": 0.37, "unenhanced_sommerfeld_coefficient_mJ_per_K2_per_mol_of_atoms": 0.87, "density_g_per_cm3": 7.04, "volume_Å3_per_atom": 22.16, "magnetic_order": "none", "formation_energy_with_spin_orbit_eV_per_atom": -0.901, "band_gap_with_spin_orbit_eV": 0.0, "states_at_fermi_level_with_spin_orbit_per_eV_per_atom": 0.37, "dimensions_of_bonding": 3, "is_polar": false, "nearest_neighbours_Å": {"Pd–Sb": 2.69, "Ca–Sb": 3.16}, "neighbours": {"Ca1": "6 Sb (4 at 3.16 and 2 at 3.21 Å) [octahedron]", "Ca2": "6 Sb (2 at 3.20 and 4 at 3.27 Å), 6 Pd (2 at 3.22 and 4 at 3.25 Å) and 1 Ca at 3.73 Å [2 more Sb at 3.91 Å]", "Pd": "4 Sb (1 at 2.69, 1 at 2.73 and 2 at 2.75 Å), 3 Pd (1 at 2.91 and 2 at 3.19 Å) and 3 Ca (1 at 3.22 and 2 at 3.25 Å)", "Sb1": "2 Pd at 2.73 Å, 1 Sb at 2.93 Å and 6 Ca (2 at 3.16 and 4 at 3.27 Å)", "Sb2": "6 Pd (2 at 2.69 and 4 at 2.75 Å) and 3 Ca (2 at 3.20 and 1 at 3.21 Å)"}, "lowest_mixture_of_other_formulas": [{"formula": "CaPdSb", "space_group": "Pnma", "share_of_atoms": 0.818, "formation_energy_eV_per_atom": -1.014, "structure_is_from": "the Materials Project"}, {"formula": "PdSb", "space_group": "P6_3/mmc", "share_of_atoms": 0.182, "formation_energy_eV_per_atom": -0.429, "structure_is_from": "the Materials Project"}], "energy_above_that_mixture_meV_per_atom": 2}, "structure": {"cell": {"a": 4.508, "b": 7.35, "c": 14.711}, "sites": [["Ca", "2a", 0, 0, 0], ["Ca", "4j", 0.5, 0, 0.3731], ["Pd", "8l", 0, 0.3019, 0.322], ["Sb", "4h", 0, 0.1991, 0.5], ["Sb", "4i", 0, 0, 0.2184]], "relaxed_in": "r²SCAN", "before_relaxation": {"source": "a guess, made by putting other elements into another crystal's structure, and relaxing or resizing it with learned potentials", "space_group": "Immm", "cell": {"a": 4.53, "b": 7.315, "c": 14.717}, "sites": [["Ca", "2a", 0, 0, 0], ["Ca", "4j", 0.5, 0, 0.3718], ["Pd", "8l", 0, 0.3005, 0.3217], ["Sb", "4h", 0, 0.1978, 0.5], ["Sb", "4i", 0, 0, 0.2163]]}}, "notes_on_the_results": {"notes": ["The relaxed crystal is itself among the listed phases, one built by analogy with a form of Pr₃Pd₄Sb₄.", "No lower state came from starting with parallel spins."]}, "run_times": {"relaxation_and_ground_state": ["The learned potential PET-MAD, first guess at the structure, which DFT may not use (11 atoms): 11 s on 4 vCPUs (AMD EPYC).", "r²SCAN single point, 4 runs (11 atoms): from 10 s (135 k-points, light settings) to 26 s (48 k-points, spin-polarised) on 4 vCPUs, summing to 68 s.", "r²SCAN single point (11 atoms, 432 k-points): 14 s on 16 vCPUs (AMD EPYC).", "r²SCAN relaxation (11 atoms, 160 k-points, 7 steps): 16 s on 16 vCPUs (AMD EPYC).", "r²SCAN single point with band energies (11 atoms, 192 k-points, bands at 175 k-points): 17 s on 16 vCPUs (AMD EPYC).", "r²SCAN single point with density of states (11 atoms, 80 k-points, 640-point k-mesh for the density of states): 12 s on 16 vCPUs (AMD EPYC).", "r²SCAN+SOC single point with density of states (11 atoms, 80 k-points, 640-point k-mesh for the density of states): 44 s on 16 vCPUs (AMD EPYC).", "Together these used 33 vCPU-minutes."]}}